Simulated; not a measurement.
{"material": "amorphous Si₇₈P₁₂La₁₀ oxide", "nominal_atomic_percent": {"La": 3.32, "O": 66.78, "P": 3.99, "Si": 25.91}, "how_its_cells_were_made": "The learned potential PET-MAD-S 1.6 cooled 6 melts of about 100 atoms (starting temperature 3700 to 4500 K) at 81 to 98 K/ps, with its pressure corrected to DFT's, to 45% of their starting temperature, and then to 300 K in a few ps. VASP, in r²SCAN+rVV10 without spin, then relaxed each glass's atoms and volume at 0 K. Springs kept the hot anions from pairing. So fast a quench leaves more disorder than a real glass has, and the composition may really crystallise or unmix.", "cell": "Number 3 of 6. One cell's values scatter about the glass's.", "atoms_in_the_cell": {"La": 4, "O": 68, "P": 4, "Si": 26}, "structure": {"method": "A learned potential's quench, last relaxed in r²SCAN+rVV10 by our DFT code.", "cubic_cell_side_angstrom": 11.302, "positions_angstrom": {"La": [[2.74, 10.7, 10.79], [10.92, 10.81, 4.21], [1.19, 6.63, 3.51], [3.91, 5.99, 6.32]], "O": [[8.98, 4.36, 6.17], [7.69, 8.92, 6.62], [10.56, 0.51, 2.25], [7.92, 8.04, 1.12], [3.37, 7.29, 8.18], [2.52, 5.95, 10.12], [8.04, 7.33, 3.4], [6.53, 4.02, 10.45], [9.64, 2.52, 4.52], [4.78, 5.09, 0.73], [8.81, 3.4, 10.94], [1.48, 3.36, 9.9], [4.32, 3.7, 2.83], [3.23, 6.09, 2.74], [9.49, 3.51, 2.2], [6.75, 3.68, 8.04], [3.86, 9.89, 4.87], [8.83, 9.44, 4.2], [1.53, 0.59, 4.52], [10.79, 5.09, 3.82], [8.71, 6.66, 7.02], [4.92, 6.81, 10.07], [10.04, 8.1, 11.04], [5.86, 5.76, 3.1], [10.07, 8.95, 2.15], [1.62, 10.96, 8.96], [11.22, 4.07, 0.47], [9.27, 11.12, 8.67], [0.8, 1.42, 0.25], [1.92, 9.74, 6.59], [7.48, 10.06, 2.29], [1.54, 5.43, 5.7], [5.07, 10.89, 2.81], [4.81, 2.55, 6.96], [0.1, 10.15, 0.38], [2.35, 3.49, 1.01], [7.36, 10.96, 10.57], [0.67, 2.84, 3.32], [5.64, 8.34, 2.97], [5.42, 9.65, 0.57], [2.82, 2.78, 5.03], [0.49, 3.22, 6.56], [2.9, 1.57, 2.58], [2.98, 8.39, 10.45], [9.63, 0.74, 11.04], [9.24, 5.78, 0.67], [0.8, 7.87, 1.25], [4.06, 3.95, 9.66], [5.76, 4.55, 5.9], [6.26, 6.96, 7.84], [2.9, 7.58, 5.21], [7.19, 2.47, 5.87], [0.04, 0.15, 6.92], [6.17, 9.01, 9.41], [8.97, 11.09, 6.02], [6.35, 7.11, 5.32], [11.05, 5.45, 7.5], [4.66, 1.03, 5.0], [7.67, 6.94, 10.1], [2.21, 4.66, 7.83], [6.48, 10.52, 5.01], [4.65, 2.48, 0.5], [1.23, 9.09, 4.12], [4.7, 11.16, 9.91], [2.74, 0.95, 6.99], [8.88, 4.61, 8.82], [7.85, 1.9, 9.32], [9.44, 1.99, 7.14]], "P": [[0.91, 4.6, 6.8], [6.15, 3.35, 6.7], [10.94, 8.71, 0.87], [3.41, 7.19, 9.68]], "Si": [[1.92, 1.98, 3.89], [3.61, 2.75, 1.75], [5.05, 3.88, 10.98], [1.08, 3.05, 0.14], [7.3, 7.36, 6.65], [5.0, 10.89, 4.43], [7.92, 9.98, 5.44], [8.5, 0.57, 9.91], [9.39, 5.24, 7.44], [5.91, 10.26, 10.41], [9.79, 0.43, 7.29], [8.44, 8.74, 2.6], [4.51, 5.25, 2.34], [7.83, 3.52, 9.57], [6.29, 7.43, 9.4], [8.84, 2.8, 5.88], [1.61, 11.13, 7.38], [5.92, 9.71, 2.1], [2.47, 9.13, 5.19], [10.49, 3.56, 3.5], [2.55, 4.45, 9.42], [3.68, 1.8, 6.01], [10.84, 0.44, 0.72], [8.67, 7.14, 0.06], [6.47, 7.11, 3.67], [9.61, 4.19, 0.74]]}}, "density": {"method": "The volume that VASP's r²SCAN+rVV10 gave after the learned potential's quench.", "known_error": "It was 4% from the measured density (root mean square) in 45 oxide glasses and dense films.", "g_per_cm3": 2.87}, "thermal_conductivity": {"method": "Calculated by the harmonic theory of Allen and Feldman, in r²SCAN+rVV10 without spin, by our plane-wave PAW DFT code. That relaxed the cell's atoms again at its volume, to 0.003 eV/Å, and found its force constants by perturbation theory, at 500 eV and Γ. They were interpolated to 4×4×4 wavevectors, with the long-ranged forces of the Born charges. A mode's diffusivity sums its couplings to the others by the heat flux, and we gave that sum's delta function a Gaussian's standard deviation of 1.5 meV, which is four spacings of the lower half of the modes. The modes have Bose–Einstein statistics, and the structure is frozen at every temperature. Anharmonicity, the long free paths of sound waves, any electrons' heat and a film's interfaces are left out.", "known_error": "It usually reads low, and it failed its check on films. For about 55 bulk oxide glasses at room temperature, it gave a median 0.8 of the measured value, and 0.65 to 1.1 for eight in ten. About a quarter of those were measured as diffusivities, which we multiplied by our own heat capacities. For 19 oxide and nitride films the median was 0.8 too, but that range was 0.5 to 1.6, and it predicted the changes between one laboratory's films no better than assuming none. In–Zn and In–Ga–Zn oxides read 0.45 to 0.75, and no oxide of Hf or Zr could be checked. Other temperatures are nearly unchecked, and the cold values can be much lower still, as Si₃N₄'s was at 100 K.", "at_300_k_w_per_m_k": 0.788, "along_x_y_and_z_at_300_k_w_per_m_k": [0.901, 0.711, 0.75], "by_temperature_w_per_m_k": {"100 K": 0.391, "150 K": 0.539, "200 K": 0.646, "250 K": 0.726, "300 K": 0.788, "400 K": 0.875, "500 K": 0.931, "600 K": 0.968}}, "dielectric_response": {"method": "Perturbation theory in r²SCAN+rVV10 by our DFT code, on a shifted 2×2×2 mesh, with the ions' part from the harmonic modes at Γ. One soft mode can dominate that part in a cell.", "known_error": "These weren't themselves checked against measurements. In 356 oxide cells both constants were a median 2% above those of a method in VASP, whose static constant erred by about 25% against measured oxides. That one was 1.6 to 1.8 times too high for five of nine films with much La or Zr, and only 0.4 to 0.6 of the four highest measured constants, those of Nb₂O₅, SrTa₂O₆, LaLuO₃ and a bismuth borate.", "electronic_dielectric_constant": 2.44, "static_dielectric_constant": 5.81, "mean_born_charges_e": {"La": 3.83, "O": -1.71, "P": 3.53, "Si": 3.33}}, "run_times": ["r²SCAN+rVV10 relaxation, perturbation theory with a field and Allen–Feldman sums in our DFT code (102 atoms): 457 s on 16 vCPUs (AMD EPYC)."]}